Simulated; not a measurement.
{"formula": "Na3PaS4", "space_group": "Cmmm", "property": "relaxed structure and formation energy", "method": {"name": "r²SCAN", "program": "dft", "known_error": "On compounds of Pa to Cm in our tests, with or without rVV10, it missed over 50 measured formation enthalpies by 0.07 to 0.08 eV per atom and 147 volumes by 2.2% on average. Its competing phases and elements may have used any of our builds. Put on one zero, their energies agreed within 0.13 meV per atom in nine of ten, but about one magnetic run in fifty ended in another state."}, "notes": ["A learned potential took the relaxation's first steps, and DFT finished it. No distortion of lower symmetry was looked for, except any that an order of spins or orbitals brings, so the crystal may be unstable against one.", "The values with spin–orbit coupling rest on a further run, with no atom moved. All the others leave it out. With Pa to Cm we haven't tested the coupling's effect on the formation energy against measurement, and it can differ much between functionals and between programs.", "The hull is built from a list of measured and predicted phases of these elements, in the same method. Most of those were relaxed by a learned potential and then loosely by DFT, which in a few left the potential's cell as it was.", "In our tests the cohesive energies of Th to Cm missed by up to 1 eV per atom.", "A label such as Na1 counts that element's sites, in the structure's order.", "The formation energy is relative to bcc Na, tetragonal Pa and orthorhombic S₈.", "Few compounds of Pa have been made, so a missing competing phase is likelier than usual.", "Protactinium has no stable isotope, so this crystal is radioactive.", "The gap in r²SCAN is typically 20 to 30% too narrow, by our tests.", "With spin–orbit coupling a gap in r²SCAN is usually too narrow, so it needn't be nearer the real one than the gap without."], "structure": {"cell": {"a": 8.052, "b": 11.171, "c": 4.074}, "sites": [["Na", "2a", 0, 0, 0], ["Na", "4f", 0.25, 0.25, 0.5], ["Pa", "2b", 0.5, 0, 0], ["S", "4h", 0.2743, 0, 0.5], ["S", "4i", 0, 0.2714, 0]], "relaxed_in": "r²SCAN", "before_relaxation": {"source": "a calculated one from the Open Quantum Materials Database", "space_group": "Cmmm", "cell": {"a": 8.086, "b": 11.232, "c": 4.09}, "sites": [["Na", "2a", 0, 0, 0], ["Na", "4f", 0.25, 0.25, 0.5], ["Pa", "2b", 0.5, 0, 0], ["S", "4h", 0.2768, 0, 0.5], ["S", "4i", 0, 0.2726, 0]]}}, "values": {"formation_energy_eV_per_atom": -1.671, "energy_above_hull_meV_per_atom": 29, "cohesive_energy_eV_per_atom": 4.35, "band_gap_eV": 1.83, "gap_is_direct": false, "least_direct_gap_eV": 1.92, "density_g_per_cm3": 3.88, "volume_Å3_per_atom": 22.9, "magnetic_order": "none", "formation_energy_with_spin_orbit_eV_per_atom": -1.679, "band_gap_with_spin_orbit_eV": 1.63, "least_direct_gap_with_spin_orbit_eV": 1.73, "dimensions_of_bonding": 3, "is_polar": false, "nearest_neighbours_Å": {"Pa–S": 2.55, "Na–S": 2.8}, "neighbours": {"Na1": "6 S (4 at 3.00 and 2 at 3.03 Å) [NaS₆ octahedron, angles 85 to 95°]", "Na2": "6 S (2 at 2.80 and 4 at 2.87 Å) [NaS₆ octahedron, angles 82 to 98°]", "Pa": "6 S (2 at 2.55 and 4 at 2.73 Å) [PaS₆ octahedron, angles 83 to 97°]", "S1": "2 Pa at 2.73 Å and 4 Na (2 at 2.80 and 2 at 3.00 Å)", "S2": "1 Pa at 2.55 Å and 5 Na (4 at 2.87 and 1 at 3.03 Å)"}, "lowest_mixture_of_other_formulas": [{"formula": "Na5PaS5", "space_group": "C2/m", "share_of_atoms": 0.688, "formation_energy_eV_per_atom": -1.572, "structure_is_from": "OQMD"}, {"formula": "NaPaS3", "space_group": "R-3", "share_of_atoms": 0.312, "formation_energy_eV_per_atom": -1.741, "structure_is_by_analogy": true}], "energy_above_that_mixture_meV_per_atom": -46}, "notes_on_the_results": {"notes": ["Through its 6 S, Na1 shares edges with 10 Na and 2 Pa, and corners with 6 Pa. Through its 6 S, Na2 shares edges with 8 Na and 4 Pa, and corners with 6 Na (Na–S–Na 170 to 172°). Through its 6 S, Pa shares edges with 10 Na and 2 Pa, and corners with 6 Na.", "The crystal lies 29 meV per atom above another structure of this formula, one built by analogy with a form of Li₃PaS₄, in space group P2/c. That structure has a formation energy of −1.700 eV per atom and 23.1 Å³ per atom, and is listed with 16 atoms in its primitive cell. On its own mesh of k-points, that structure's gap is 2.1 eV in r²SCAN.", "The relaxed crystal is itself among the listed phases, one from OQMD.", "No moments survive from a start with parallel spins.", "The band gap is indirect, from a point near k = (0, 0.6, 0) to the zone-boundary point k = (0, 1, 0.5). The least direct gap lies at the zone-boundary point k = (0, 1, 0.5). Here k is in the reciprocal axes of the conventional cell."]}, "run_times": {"relaxation_and_ground_state": ["The learned potential PET-MAD, first guess at the structure, which DFT may not use (8 atoms): 13 s on 4 vCPUs (AMD EPYC).", "r²SCAN single point, 3 runs (8 atoms): from 5 s (32 k-points) to 11 s (224 k-points) on 4 vCPUs, summing to 27 s.", "r²SCAN relaxation (8 atoms, 54 k-points, 6 steps): 11 s on 4 vCPUs (Intel Xeon).", "r²SCAN single point with band energies, 2 runs (8 atoms, 54 k-points): 5 s (bands at 16 k-points) and 12 s (bands at 78 k-points) on 4 vCPUs.", "r²SCAN+SOC single point with band energies (8 atoms, 32 k-points, bands at 12 k-points): 9 s on 4 vCPUs (AMD EPYC).", "r²SCAN+SOC single point with band energies (8 atoms, 32 k-points, with a search for the band edges over many further k-points): 6 s on 16 vCPUs (AMD EPYC).", "Together these used 6.7 vCPU-minutes."]}}